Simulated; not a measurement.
{"formula": "Rb2Sb4S7", "space_group": "P2_1/c", "property": "effective masses", "method": {"name": "r²SCAN+rVV10 without spin–orbit coupling or phonons, as the bare bands' conductivity masses, averaged over each edge's carriers at 300 K", "program": "The DFT code and BoltzTraP2 26.3.1", "known_error": "In our tests against HSE06 with spin–orbit coupling, r²SCAN's mean masses were 8% off for the electrons of 12 semiconductors and 13% off for the holes of nine, which were mostly too light."}, "notes": ["A carrier's mass is the harmonic mean over directions.", "The distance to the next band is the least at one k-point, among the states within 0.1 eV of the edge.", "Spin–orbit coupling on its heavy atoms can change the masses markedly.", "Coordinates of k are in the reciprocal axes of the conventional cell.", "The remaining notes are on the crystal's structure and ground state.", "A real form can lie above another if it is made at high pressure or temperature. DFT can also misrank two forms, as r²SCAN puts rutile above anatase, and hcp Co above bcc.", "The gap in r²SCAN+rVV10 is typically 20 to 30% too narrow, by our tests."], "caution": "Some of these results are doubtful; see the notes after them.", "values": {"electron_mass_mₑ": 0.36, "electron_masses_by_direction_mₑ": {"at 14° from a": 0.19, "along b": 0.46, "at 14° from the normal to the ab plane": 1.3}, "electron_density_of_states_mass_mₑ": 0.45, "effective_density_of_conduction_states_at_300_K_per_cm3": 7.6e+18, "conduction_bottom_at": "zone-boundary point k = (0.5, 0, 0)", "distance_to_the_next_conduction_band_eV": 0.62, "hole_mass_mₑ": 1.3, "hole_masses_by_direction_mₑ": {"along b": 0.94, "at 17° from c": 1.4, "at 17° from the normal to the bc plane": 1.9}, "hole_density_of_states_mass_mₑ": 2.1, "effective_density_of_valence_states_at_300_K_per_cm3": 7.6e+19, "valence_top_at": "near k = (0.33, 0, −0.71)", "distance_to_the_next_valence_band_eV": 0.07}, "structure": {"cell": {"a": 7.079, "b": 12.321, "c": 10.706, "beta": 128.38}, "sites": [["Rb", "4e", 0.1465, 0.0637, 0.3509], ["Sb", "4e", 0.3296, 0.1549, 0.0511], ["Sb", "4e", 0.4063, 0.6362, 0.6522], ["S", "2a", 0, 0, 0], ["S", "4e", 0.1723, 0.2284, 0.6494], ["S", "4e", 0.3188, 0.7003, 0.8261], ["S", "4e", 0.382, 0.5375, 0.2168]], "relaxed_in": "r²SCAN+rVV10", "starting_structure": "a measured one from the Crystallography Open Database"}, "ground_state": {"method": "r²SCAN+rVV10", "program": "dft", "energy_above_hull_meV_per_atom": 6, "magnetic_order": "none"}, "notes_on_the_results": {"notes": ["HSE06 puts the valence top at Γ, so the holes' masses may differ from these.", "The remaining notes are on the crystal's structure and ground state.", "The crystal lies 6 meV per atom above another structure of this formula, one built by analogy with a form of K₂Sb₄S₇, in space group C2/c."]}, "run_times": {"this_property": ["r²SCAN+rVV10 single point with band energies, 7 runs (26 atoms, 16 k-points): from 7 s (bands at 1 k-point) to 59 s (bands at 256 k-points) on 16 vCPUs (AMD EPYC), summing to 4.4 min.", "BoltzTraP2, band interpolation and Boltzmann transport (26 atoms, 6 bands, 700 irreducible k-points): 10 s on 4 vCPUs (Intel Xeon).", "Together these used 72 vCPU-minutes."]}}